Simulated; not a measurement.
{"formula": "W5Mo6Cr", "space_group": "Immm", "property": "magnetic ground state among collinear orders", "method": {"name": "r²SCAN", "program": "dft", "known_error": "On metals of V to Ni other than oxides and halides in our tests, it told rightly whether a magnet has a net moment or is an antiferromagnet in 82 of 96, made strong magnets' net moments 14% too large on average, and gave moments to 13 of 22 that have no magnetic order. Its competing phases and elements may have used any of our builds. Put on one zero, their energies agreed within 0.13 meV per atom in nine of ten, but about one magnetic run in fifty ended in another state."}, "notes": ["The moments are spins alone, and a site's is that within a sphere whose radius is about 0.4 of its atom's shortest bond.", "A label such as W1 counts that element's sites, in the structure's order.", "The values with spin–orbit coupling rest on a further run, with no atom moved and the spins started along c. All the others leave it out.", "Moments that are too large can reverse the polarisation's sign, as they do in iron.", "r²SCAN puts the magnetic metals Cr, Fe and Co too low in energy beside many of their compounds, so one that has been made can seem unstable, most of all where that element is among its competing phases.", "In our tests r²SCAN made most magnetic metals' net moments too large, a few by over half. A weak moment can be several times too large, and even a large one may not be real."], "caution": "Some of these results are doubtful; see the notes after them.", "values": {"magnetic_order": "ferromagnetic", "kind_of_order_is_decided_in_this_method": true, "net_moment_μB_per_formula_unit": 0.28, "magnetisation_T": 0.017, "site_moments_μB": {"W1": 0.09, "W2": 0.08, "W3": 0.05, "Mo1": -0.22, "Mo2": -0.16, "Cr": 1.08}, "spin_polarisation_at_fermi_level_percent": -2, "with_spin_orbit": {"sizes_of_spin_moments_μB": {"Mo": 0.19, "Cr": 1.14}, "net_spin_moment_μB_per_formula_unit": 0.29}, "without_it_on_the_same_k_points": {"sizes_of_spin_moments_μB": {"Mo": 0.19, "Cr": 1.16}, "net_spin_moment_μB_per_formula_unit": 0.31}, "list_of_orders": [{"order": "parallel spins", "energy_meV_per_magnetic_atom": 0}, {"order": "no moments", "energy_meV_per_magnetic_atom": 14.7}]}, "structure": {"cell": {"a": 4.441, "b": 6.277, "c": 13.324}, "sites": [["W", "2a", 0, 0, 0], ["W", "4i", 0, 0, 0.3347], ["W", "4j", 0.5, 0, 0.1665], ["Mo", "4h", 0, 0.2473, 0.5], ["Mo", "8l", 0, 0.2514, 0.1656], ["Cr", "2d", 0.5, 0, 0.5]], "relaxed_in": "r²SCAN", "starting_structure": "a calculated one from the Alexandria database"}, "ground_state": {"method": "r²SCAN", "program": "dft", "energy_above_hull_meV_per_atom": 54}, "notes_on_the_results": {"notes": ["By their coarse meshes of k-points, the list's energies can be several meV off.", "The polarisation is averaged over about 0.1 eV, and is negative since it favours the minority spin.", "This is the lowest state found from 11 collinear starts. The list's distances and energies, per Cr, are from rougher runs with fewer k-points, on the structure relaxed from parallel spins. With the two compared states relaxed and with the full k-points, the best other state lies 13.1 meV per Cr higher."]}}